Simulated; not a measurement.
{"capacitor": "A film of wurtzite Al₀.₆₇Sc₀.₃₃N (0001), 8 cation planes thick, at the polar bulk's lattice, between Ru(0001) electrodes, with 2/3 N added for each outermost cation at the top face", "model": "It's a periodic stack at 0 K, which starts as one domain with abrupt, coherent interfaces, though the search may move their outermost anions. One slab of the electrode joins the film's top to the next image's bottom, which shorts the capacitor. The cell's area is 82.9 Å², each plane has 9 of the film's cations, and the electrodes are strained onto it. The alloy is one ordered arrangement, with the same composition in every layer, and its rarer cations in zigzag chains of neighbours across the film, so its gap can differ from a random alloy's. Unless a change is named, the film starts stoichiometric, in whole bilayers. Polarisation is counted from the flat, layered form's, so it points to the metal-polar face.", "method": "Plane-wave PAW DFT in VASP 6.6.1 at 520 eV, with 2 irreducible k-points, Gaussian smearing of 0.15 eV and no spin. For each face the learned potential PET-MAD proposed structures, from a basin-hopping search of the registry and the outermost atoms' places, at one orientation of the electrode. Where it found several low ones, they were ranked by three DFT steps each, in a film of 6 cation planes whose middle was held as in the bulk. The whole stack's atoms and its third cell vector were then relaxed in r²SCAN+rVV10, with PET-MAD proposing the steps. Every other method is a single point on that structure. A barrier is the distance from the Fermi level to the film's band edge, extrapolated to its outermost cations along the straight line of the electrostatic potential at its middle's atoms, whose slope is the field. In a polar (001) fluorite that line is fitted with a tail from each face, which falls to 31% a plane, so its field is the one that the middle would have without the faces' distortions. r²SCAN+rVV10's edges are those of a crystal that repeats the film's middle, on a Γ-centred mesh and without spin–orbit coupling. Each other method's edges are those, moved by its difference from r²SCAN+rVV10 in the bulk. r²SCAN+rVV10, PBEsol, LDA and RPBE, whose gaps are too small, are each self-consistent in the whole stack, as is TASK, whose gap is wider. The values with HSE06's edges keep r²SCAN+rVV10's potential and Fermi level in the stack. The polarisation is the Berry phase of the crystal that repeats the middle, and the displacement field adds the electrons' response to the film's field, by PBEsol's optical permittivity. A layer's offset is null where it lacks a fifth or more of the bulk's anions. A contact is a pair within 1.2 times the sum of its covalent radii, and isn't a bond where anions lie between two metals.", "known_errors": "These ideal interfaces miss our marks against measured ones, which are rough, oxidised and full of defects. Our 52 barriers with HSE06's edges are a mean of 0.6 eV (28%) off, counting three that we couldn't calculate as wholly wrong, and their changes between electrodes 0.47 eV (94%), with 71% of signs right. In GaN the Fermi level always came out too near the valence band, by up to 1.2 eV. In our own tests, HSE06 in the whole stack differed from its edges alone by a mean of 0.15 eV, and by up to 0.7 (25%). An electrode twice as thick moved two stacks' barriers by up to 0.07 eV (3%), and Quantum ESPRESSO matched VASP's PBEsol barriers to a mean of 0.01 eV (under 1%). The barriers' changes on switching also miss our mark. Eight are a mean of 0.7 eV (130%) from measured ones, which is worse than guessing no change. SrRuO₃'s screening length on BaTiO₃ is 2.1 and 3.4 times two measured ones. An electrode twice as thick moved two stacks' changes by 0.05 eV (14 and 10%). The four built-in voltages that we checked against measurements were a mean of 1.3 V (about 190%) off, and two had the wrong sign. These energies have no measured values to be checked against. Faces of nearly the same energy can have very different barriers, and the search can miss a lower one. Between HfO₂, Hf₀.₅Zr₀.₅O₂ and ZrO₂ on one electrode, beyond the usual shift between those films, 30% of the barriers differed by over 0.25 eV (14% of their mean), and the worst by 2.5 eV, which can reverse the change on switching. So such a difference may come from the face that was found, and not from the film or electrode.", "the_film's_bulk": {"lattice": "stress-free", "atoms_in_its_cell": 12, "that_cell's_r²SCAN+rVV10_edges_A": [5.636, 5.657, 4.96], "angles_deg": [90.0, 90.0, 119.9], "gaps_eV": {"r²SCAN+rVV10": 3.28, "PBEsol": 2.8, "LDA": 2.75, "RPBE": 2.94, "TASK": 3.93, "HSE06": 4.2}, "the_polar_phase's_r²SCAN+rVV10_polarisation_across_the_film_uC_per_cm2": 106.3, "its_PBEsol_optical_permittivity": 5.7}, "the_electrodes": {"crystal": "hcp Ru", "face": "Ru(0001)", "r²SCAN+rVV10_bulk_a_b_c_A": [2.699, 2.699, 4.255], "principal_strains_to_fit_the_film_percent": [0.8, 0.3], "atomic_planes": 6, "atoms_in_its_first_plane": {"Ru": 13}}, "on_switching": {"about": "Each polarity has its own lowest interfaces, so these include any change in their bonding or registry, which a real electrode may not follow. The effective screening length is ε₀ times the barrier's change over the displacement field's, and is negative where that bonding outweighs the imperfect screening.", "the_bottom_electrode": {"electron_barrier_with_the_polarisation_pointing_away_less_towards_it_eV": {"the_methods_agree_in_sign": "yes", "PBEsol_on_a_finer_k-mesh": -0.16}}, "the_top_electrode": {"electron_barrier_with_the_polarisation_pointing_away_less_towards_it_eV": {"the_methods_agree_in_sign": "yes", "PBEsol_on_a_finer_k-mesh": 0.23}}, "built-in_voltage_as_the_top's_electron_barrier_less_the_bottom's_interpolated_to_no_displacement_field_V": {"r²SCAN+rVV10": 0.75, "PBEsol": 0.68, "LDA": 0.69, "RPBE": 0.69, "TASK": 0.82, "the_methods_agree_in_sign": "yes"}, "mean_of_the_two_electron_barriers_upwards_less_downwards_eV": {"r²SCAN+rVV10": -0.25, "PBEsol": -0.21, "LDA": -0.21, "RPBE": -0.22, "TASK": -0.29, "the_methods_agree_in_sign": "yes"}, "energy_polarised_upwards_less_downwards_J_per_m2": {"r²SCAN+rVV10": -2.04, "PBEsol": -1.9, "LDA": -1.9, "RPBE": -1.84, "the_methods_agree_in_sign": "yes", "PBEsol_on_a_finer_k-mesh": -1.89}, "r²SCAN+rVV10_voltage_on_the_top_electrode_that_would_make_both_equally_stable_to_first_order_V": 0.97}, "what_the_change_does": {"about": "These are against the same capacitor with no change. The changed face was searched afresh, so they include any change in its reconstruction or registry, which can outweigh a small change's own effect. The N comes from N₂ at 0 K, with no zero-point energy or correction of the molecule's binding.", "without_the_change": "It stays polar, with 102% of the bulk's polarisation across its middle.", "polarised_upwards": {"outcome": "It stays polar, with 103% of the bulk's polarisation across its middle.", "shift_of_the_top's_electron_barrier_eV": {"the_methods_agree_in_sign": "yes"}, "energy_of_the_change_eV_for_each_atom_added": {"r²SCAN+rVV10": -1.18, "PBEsol": -1.14, "LDA": -1.5, "RPBE": -0.54, "the_methods_agree_in_sign": "yes", "PBEsol_on_a_finer_k-mesh": -1.13}}, "polarised_downwards": {"outcome": "It stays polar, with 96% of the bulk's polarisation across its middle.", "shift_of_the_top's_electron_barrier_eV": {"r²SCAN+rVV10": 0.97, "PBEsol": 0.87, "LDA": 0.87, "RPBE": 0.89, "TASK": 1.09, "the_methods_agree_in_sign": "yes"}, "energy_of_the_change_eV_for_each_atom_added": {"r²SCAN+rVV10": 0.57, "PBEsol": 0.5, "LDA": 0.14, "RPBE": 1.05, "the_methods_agree_in_sign": "yes", "PBEsol_on_a_finer_k-mesh": 0.5}}}, "polarised_upwards": {"outcome": "It stays polar, with 103% of the bulk's polarisation across its middle.", "between_the_outermost_cation_planes_A": 17.45, "barriers_at_the_bottom_and_top_eV": {"HSE06's edges on r²SCAN+rVV10's line-up": {"for_electrons": [1.77, 2.44], "for_holes": [2.47, 1.8]}, "r²SCAN+rVV10": {"for_electrons": [1.43, 2.1], "for_holes": [1.9, 1.23]}, "PBEsol": {"for_electrons": [1.13, 1.79], "for_holes": [1.71, 1.06]}, "LDA": {"for_electrons": [1.1, 1.74], "for_holes": [1.69, 1.05]}, "RPBE": {"for_electrons": [1.24, 1.89], "for_holes": [1.75, 1.1]}, "TASK": {"for_electrons": [1.83, 2.55], "for_holes": [2.15, 1.42]}, "PBEsol_on_a_finer_k-mesh": {"for_electrons": [1.15, 1.8], "for_holes": [1.69, 1.05]}}, "r²SCAN+rVV10_in_the_middle": {"upward_polarisation_of_its_structure_at_no_field_uC_per_cm2": 109.2, "upward_displacement_field_uC_per_cm2": 111.2, "strain_across_the_film_percent": 0.5}, "r²SCAN+rVV10_cation_planes_from_the_bottom": {"height_A": [0.0, 2.48, 4.97, 7.47, 9.96, 12.44, 14.92, 17.45], "cations'_offset_above_their_layer's_anions_A": [0.51, 0.52, 0.52, 0.53, 0.53, 0.51, 0.52, 0.56], "that_offset_in_the_bulk_A": [0.5, 0.5, 0.5, 0.5, 0.5, 0.5, 0.5, 0.5], "states_at_the_Fermi_level_per_eV_and_cation": [0.025, 0.0026, 0.00032, 5.4e-05, 6.3e-05, 0.00033, 0.0025, 0.018], "cations'_mean_Bader_charge_e": [2.2, 2.23, 2.23, 2.23, 2.23, 2.22, 2.23, 2.22]}, "r²SCAN+rVV10_interfaces": {"bottom": {"outermost_cations_to_the_electrode's_first_plane_A": 2.56, "that_plane's_buckling_A": 0.22, "outermost_non-metals'_heights_beyond_those_cations_A": {"N": [0.26, 0.27, 0.29, 0.44, 0.49, 0.55, 0.73, 0.77, 0.83]}, "contacts_from_the_film_to_the_electrode": [{"pair": "N–Ru", "per_nm2": 16.9, "shortest_and_mean_A": [2.06, 2.29]}, {"pair": "Al–Ru", "per_nm2": 13.3, "shortest_and_mean_A": [2.69, 2.91]}, {"pair": "Sc–Ru", "per_nm2": 13.3, "shortest_and_mean_A": [2.7, 3.13]}], "Bader_charge_of_the_electrode's_nearer_half_e_per_nm2": 2.07, "outermost_non-metals'_mean_Bader_charges_e": {"N": -1.92}, "search": "PET-MAD relaxed 192 structures, and DFT tried 2. In J/m² over the chosen one they had 0.00, 0.30 in r²SCAN+rVV10, roughly, and 0.00, 0.29 on PET-MAD."}, "top": {"outermost_cations_to_the_electrode's_first_plane_A": 3.0, "that_plane's_buckling_A": 0.14, "outermost_non-metals'_heights_beyond_those_cations_A": {"N": [-0.68, -0.65, -0.56, -0.56, -0.55, -0.54, -0.52, -0.51, -0.51, 1.68, 1.72, 1.72, 1.78, 1.79, 1.8]}, "contacts_from_the_film_to_the_electrode": [{"pair": "N–Ru", "per_nm2": 21.7, "shortest_and_mean_A": [1.95, 2.0]}, {"pair": "Sc–Ru", "per_nm2": 13.3, "shortest_and_mean_A": [2.93, 3.4]}, {"pair": "Al–Ru", "per_nm2": 3.6, "shortest_and_mean_A": [3.11, 3.15]}], "Bader_charge_of_the_electrode's_nearer_half_e_per_nm2": 3.3, "outermost_non-metals'_mean_Bader_charges_e": {"N": -1.8}, "search": "PET-MAD relaxed 192 structures, and DFT tried 4. In J/m² over the chosen one they had 0.01, 0.00, 0.05, 0.16 in r²SCAN+rVV10, roughly, and -0.00, 0.00, 0.06, 0.13 on PET-MAD."}}, "r²SCAN+rVV10_structure": {"formula": "Al48N78Sc24Ru78", "cell_A": [[0.0, 9.81, 0.0], [-8.455, 4.905, 0.0], [0.082, -3.321, 33.558]], "only_these_atoms_are_printed": "those from 0.7 Å inside the outermost cations' planes to 3.7 Å outside", "atoms_x_y_z_A": "Ru -5.30 6.38 -2.68; Ru -3.44 8.25 -2.65; Ru -2.83 5.74 -2.64; Ru -6.07 8.91 -2.61; Ru -1.43 10.23 -2.59; Ru -2.10 2.92 -2.57; Ru -4.60 3.66 -2.55; Ru -0.83 7.58 -2.52; Ru -4.03 10.80 -2.52; Ru -7.96 7.16 -2.51; Ru -6.66 11.64 -2.50; Ru -7.16 4.53 -2.48; Ru -0.29 4.90 -2.46; N -3.87 6.68 -0.83; N -1.08 1.78 -0.77; N -6.67 7.97 -0.73; N -3.90 3.19 -0.55; N -1.07 7.93 -0.49; N -6.66 11.60 -0.44; N -3.65 9.84 -0.29; N -6.56 4.87 -0.27; N -0.70 4.86 -0.26; Sc -2.81 4.90 -0.07; Sc -5.73 9.82 -0.04; Sc -0.16 9.76 -0.03; Al -5.66 6.52 -0.02; Al -2.85 1.71 -0.01; Al -8.43 8.10 0.00; Al -2.85 8.13 0.02; Al -5.67 13.06 0.07; Al -8.43 11.45 0.09; N -8.40 11.49 16.77; N -2.76 8.09 16.80; N -8.44 8.10 16.89; N -5.71 9.79 16.89; N -5.64 6.62 16.90; N -5.61 12.92 16.91; N -2.72 1.72 16.93; N -0.14 9.69 16.94; N -2.99 4.99 16.94; Al -3.76 3.28 17.32; Al -6.60 8.18 17.35; Al -6.62 11.38 17.35; Al -0.98 8.02 17.38; Al -3.81 6.66 17.41; Al -0.87 1.59 17.42; Sc -3.73 9.77 17.59; Sc -6.59 4.85 17.60; Sc -0.99 4.97 17.62; N -1.34 6.94 19.13; N -4.00 7.61 19.17; N -3.75 3.39 19.17; N -7.09 11.09 19.23; N -6.60 8.31 19.24; N -0.17 1.45 19.25; Ru -2.88 6.47 20.37; Ru -0.29 5.73 20.37; Ru -8.14 7.95 20.41; Ru -5.48 7.18 20.43; Ru -6.13 9.85 20.43; Ru -3.54 9.14 20.45; Ru -7.42 5.25 20.45; Ru -6.77 12.56 20.46; Ru -4.84 4.48 20.47; Ru -1.66 1.10 20.48; Ru -0.93 8.35 20.49; Ru -4.11 11.76 20.50; Ru -2.31 3.82 20.51"}}, "polarised_downwards": {"outcome": "It stays polar, with 96% of the bulk's polarisation across its middle.", "between_the_outermost_cation_planes_A": 17.32, "barriers_at_the_bottom_and_top_eV": {"HSE06's edges on r²SCAN+rVV10's line-up": {"for_electrons": [1.95, 2.76], "for_holes": [2.09, 1.28]}, "r²SCAN+rVV10": {"for_electrons": [1.61, 2.42], "for_holes": [1.51, 0.7]}, "PBEsol": {"for_electrons": [1.32, 2.03], "for_holes": [1.32, 0.61]}, "LDA": {"for_electrons": [1.27, 1.99], "for_holes": [1.32, 0.6]}, "RPBE": {"for_electrons": [1.42, 2.16], "for_holes": [1.36, 0.63]}, "TASK": {"for_electrons": [2.02, 2.94], "for_holes": [1.75, 0.83]}, "PBEsol_on_a_finer_k-mesh": {"for_electrons": [1.31, 2.02], "for_holes": [1.33, 0.62]}}, "upward_field_in_the_film_MV_per_cm": {"r²SCAN+rVV10": 4.7, "PBEsol": 4.1, "LDA": 4.2, "RPBE": 4.3, "TASK": 5.3}, "r²SCAN+rVV10_in_the_middle": {"upward_polarisation_of_its_structure_at_no_field_uC_per_cm2": -101.6, "upward_displacement_field_uC_per_cm2": -99.2, "strain_across_the_film_percent": -0.4}, "r²SCAN+rVV10_cation_planes_from_the_bottom": {"height_A": [0.0, 2.5, 4.96, 7.43, 9.89, 12.36, 14.86, 17.32], "cations'_offset_above_their_layer's_anions_A": [-0.52, -0.47, -0.48, -0.48, -0.48, -0.48, -0.49, -0.41], "that_offset_in_the_bulk_A": [-0.5, -0.5, -0.5, -0.5, -0.5, -0.5, -0.5, -0.5], "states_at_the_Fermi_level_per_eV_and_cation": [0.052, 0.014, 0.0018, 0.00048, 0.00019, 0.00044, 0.0043, 0.025], "cations'_mean_Bader_charge_e": [2.13, 2.23, 2.23, 2.23, 2.23, 2.23, 2.23, 2.23]}, "r²SCAN+rVV10_interfaces": {"bottom": {"outermost_cations_to_the_electrode's_first_plane_A": 2.53, "that_plane's_buckling_A": 0.23, "outermost_non-metals'_heights_beyond_those_cations_A": {"N": [-0.56, -0.55, -0.55, -0.55, -0.53, -0.53, -0.49, -0.49, -0.39]}, "contacts_from_the_film_to_the_electrode": [{"pair": "Al–Ru", "per_nm2": 15.7, "shortest_and_mean_A": [2.6, 2.85]}, {"pair": "Sc–Ru", "per_nm2": 14.5, "shortest_and_mean_A": [2.79, 3.24]}], "Bader_charge_of_the_electrode's_nearer_half_e_per_nm2": -4.05, "outermost_non-metals'_mean_Bader_charges_e": {"N": -2.19}, "search": "PET-MAD relaxed 192 structures, and DFT tried 2. In J/m² over the chosen one they had 0.00, 0.01 in r²SCAN+rVV10, roughly, and 0.00, 0.03 on PET-MAD."}, "top": {"outermost_cations_to_the_electrode's_first_plane_A": 3.16, "that_plane's_buckling_A": 0.53, "outermost_non-metals'_heights_beyond_those_cations_A": {"N": [-0.1, -0.09, -0.07, 0.51, 0.57, 0.58, 0.66, 0.81, 0.83, 1.85, 1.92, 1.93, 2.16, 2.16, 2.19]}, "contacts_from_the_film_to_the_electrode": [{"pair": "N–Ru", "per_nm2": 25.3, "shortest_and_mean_A": [1.87, 2.02]}, {"pair": "Sc–Ru", "per_nm2": 10.9, "shortest_and_mean_A": [3.01, 3.47]}], "bonds_between_non-metals": [{"pair": "N–N", "per_nm2": 3.6, "shortest_and_mean_A": [1.36, 1.36]}], "Bader_charge_of_the_electrode's_nearer_half_e_per_nm2": 5.13, "outermost_non-metals'_mean_Bader_charges_e": {"N": -1.36}, "search": "PET-MAD relaxed 192 structures, and DFT tried 4. In J/m² over the chosen one they had 0.00, 0.13, 0.34, 0.29 in r²SCAN+rVV10, roughly, and 0.00, 0.15, 0.21, 0.23 on PET-MAD."}}, "r²SCAN+rVV10_structure": {"formula": "Al48N78Sc24Ru78", "cell_A": [[0.0, 9.81, 0.0], [-8.455, 4.905, 0.0], [-2.33, 1.494, 33.615]], "only_these_atoms_are_printed": "those from 0.7 Å inside the outermost cations' planes to 3.7 Å outside", "atoms_x_y_z_A": "Ru -7.54 6.52 -2.62; Ru -8.18 9.13 -2.58; Ru -1.02 9.57 -2.57; Ru -4.99 5.78 -2.57; Ru -4.30 3.08 -2.56; Ru -6.89 13.71 -2.56; Ru -5.62 8.42 -2.56; Ru -1.68 2.33 -2.55; Ru -3.67 10.32 -2.55; Ru -6.21 11.07 -2.55; Ru -0.36 6.90 -2.45; Ru -3.02 7.70 -2.43; Ru -2.37 4.97 -2.39; Al -1.87 6.54 -0.06; Al -1.84 3.22 -0.05; Al -4.70 11.43 -0.03; Al -7.51 13.09 -0.03; Al -4.73 8.14 -0.02; Al -7.52 6.53 -0.01; Sc -4.72 4.86 0.05; Sc -7.50 9.80 0.08; Sc -1.92 9.81 0.09; N -2.63 4.88 0.39; N -2.92 7.99 0.49; N -0.08 6.69 0.49; N -8.31 4.89 0.53; N -5.46 9.79 0.53; N -5.72 12.90 0.55; N -0.06 3.11 0.55; N -5.72 6.65 0.55; N -2.91 1.79 0.56; Al -8.41 8.19 17.10; Al -5.48 12.97 17.22; N -7.64 9.81 17.22; N -4.82 4.90 17.24; N -2.01 9.76 17.25; Al -2.84 11.39 17.26; Al -5.51 6.59 17.26; Al -0.03 6.53 17.27; Al -2.79 8.09 17.36; Sc -8.45 4.90 17.44; Sc -5.58 9.73 17.45; Sc -2.81 4.94 17.56; N -7.29 12.87 17.83; N -7.31 6.83 17.90; N -1.66 3.03 17.90; N -4.55 11.49 17.98; N -4.50 7.94 18.13; N -1.68 6.75 18.15; N -7.14 12.93 19.18; N -7.23 7.08 19.24; N -1.50 3.13 19.25; N -3.98 4.05 19.48; N -0.74 10.19 19.49; N -6.39 10.18 19.51; Ru -4.67 10.78 20.12; Ru -4.22 7.96 20.28; Ru -1.67 7.11 20.34; Ru -2.36 9.86 20.45; Ru -5.59 3.50 20.51; Ru -7.49 11.46 20.52; Ru -6.87 8.66 20.53; Ru -0.33 2.00 20.54; Ru -0.97 4.62 20.54; Ru -2.92 2.79 20.60; Ru -3.60 5.50 20.61; Ru -8.06 13.97 20.62; Ru -6.20 6.17 20.65"}}, "run_times": ["r²SCAN+rVV10 relaxation of the film's bulk crystal in VASP (12 atoms): 1,844 s on 32 vCPUs (AMD EPYC).", "r²SCAN+rVV10, PBEsol, LDA, RPBE, TASK band edges of the film's bulk crystal in VASP (12 atoms): 82 s on 32 vCPUs (Intel Xeon).", "HSE06 band edges of the film's bulk crystal in VASP (12 atoms): 927 s on 32 vCPUs (AMD EPYC).", "r²SCAN+rVV10 Berry phases and PBEsol optical permittivity of the film's bulk crystal in VASP (12 atoms): 672 s on 32 vCPUs (AMD EPYC).", "r²SCAN+rVV10 relaxation of an electrode's bulk crystal in VASP (2 atoms): 217 s on 16 vCPUs (AMD EPYC).", "r²SCAN+rVV10 relaxation and single points of a molecule in VASP (2 atoms): 178 s on 16 vCPUs (AMD EPYC).", "search for an interface's structure with the learned potential PET-MAD, 4 runs (150 to 156 atoms): 624 to 887 s each on 32 vCPUs (AMD EPYC, Intel Xeon).", "first relaxation of a capacitor with the learned potential PET-MAD, 14 runs (186 to 228 atoms): 14 to 23 s each on 8 vCPUs (AMD EPYC, Intel Xeon).", "r²SCAN+rVV10 relaxation of a capacitor in VASP, with steps from PET-MAD, 14 runs (186 to 228 atoms): 2,312 to 7,104 s each on 32 vCPUs (AMD EPYC, Intel Xeon).", "r²SCAN+rVV10 single point of a capacitor in VASP, with Bader charges by critic2, 3 runs (222 to 228 atoms): 1,870 to 3,740 s each on 32 vCPUs (AMD EPYC, Intel Xeon).", "PBEsol, LDA, RPBE single points of a capacitor in VASP, 3 runs (222 to 228 atoms): 2,181 to 3,184 s each on 32 vCPUs (AMD EPYC, Intel Xeon).", "PBEsol single point of a capacitor in VASP, 3 runs (222 to 228 atoms): 2,006 to 3,032 s each on 32 vCPUs (AMD EPYC, Intel Xeon).", "r²SCAN+rVV10 single point of a capacitor with spin in VASP, 3 runs (222 to 228 atoms): 4,438 to 6,440 s each on 32 vCPUs (AMD EPYC, Intel Xeon).", "TASK single point of a capacitor in VASP, 3 runs (222 to 228 atoms): 1,451 to 1,996 s each on 32 vCPUs (AMD EPYC, Intel Xeon).", "r²SCAN+rVV10 band edges and Berry phase of a crystal that repeats the film's middle in VASP, 3 runs (12 atoms): 100 to 133 s each on 32 vCPUs (AMD EPYC, Intel Xeon)."]}